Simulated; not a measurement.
{"fragment": "C", "formula": "C", "covered_by": "O*, 14 in the cell, or 13.9 a nm²", "face": "Rh(111)", "about": "Part of a network of reactions for the thermal atomic layer deposition of Rh on itself. The slab was cut from the crystal at rev-vdW-DF2's lattice (a = 3.811 Å), and is 6.6 Å thick, with its lowest 50% of atoms held. In rev-vdW-DF2's tests of this slab with Cl, CO and an adatom, a finer k-mesh than the energies' moved an energy of adsorption by up to 0.01 eV (0.6%), a wider cell (where the site was the same) by 0.04 eV (2.1%), and more held layers by 0.06 eV (3.0%), where the percentages are of those energies' mean size. The clean slab has no moment in rev-vdW-DF2, but r²SCAN+rVV10 has a magnetic state that is 3 meV an atom lower, which isn't used.", "method": "Plane-wave PAW DFT in our DFT code. rev-vdW-DF2 made the structures and vibrations, from starts that learned potentials proposed, and r²SCAN+rVV10, optB88-vdW and RPBE are single points on those structures. optB88-vdW is close kin to rev-vdW-DF2, so their agreement shows little. RPBE has no dispersion, so it binds large fragments too weakly, to the slab and to each other. A star marks what is adsorbed. Energies are electronic, with no zero-point energy unless they say so. PET-MAD ran with D3 dispersion. The slab is Rh64, with its lowest 32 atoms held, in a cell of 1.01 nm² by 20 Å, with a dipole correction. Its k-mesh is 2×2 shifted for structures and 3×3 shifted for energies, which are extrapolated from a Gaussian smearing of 0.2 eV. Each energy had a search for lower electronic states. rev-vdW-DF2's also tested for a magnet, and the other methods have spin only where it found one. In a bond or a structure the slab's atoms are marked (s) and the layer's (l), and z is from the slab's highest atom under the layer alone. Atoms count as bonded within 1.22 times the sum of their covalent radii plus 0.1 Å, and hollows of different stacking aren't told apart. Wavenumbers are with the slab held still, so by the reduced mass the stretch of a bond to one of its atoms is too low, by up to about half where that atom is much the lighter. The layer is held still too, so the stretch of a heavy atom's bond to one of its light atoms can be several times too low. The layer's copies are spectators, and whatever the equation names is added to them. Every structure has that same count, which stay whole on the slab but are arranged anew, and its energy is taken against the layer alone, as its own search arranged it, which needn't be the lowest way. What is added can squeeze the spectators into the rest of a small cell, which can cost more than on a wide face at this coverage. Only a metal atom that is added, bare or in a complex, may bond to spectators, and not if one of its ligands is their like. Any other bond to one counts as another species, and so as another step. Whether such a layer would form, or last at a process's temperature, isn't tested here.", "the_layer_alone_in_rev-vdW-DF2": {"copies_by_their_bonds": {"O to 3 Rh": 14}}, "known_errors": ["Against 9 binding energies of H, O and small molecules on Ru, Rh and Ir, derived from measurements, the mean absolute error was 0.33 eV (29% of the mean size) in rev-vdW-DF2, 0.49 (43%) in r²SCAN+rVV10, 0.33 (29%) in optB88-vdW and 0.29 (25%) in RPBE. In rev-vdW-DF2, all of them were too strong. RPBE's error is mostly that of NH₃ and two alkanes, which it binds too weakly or not at all. In rev-vdW-DF2, 7 differences between them of over 0.2 eV (0.61 on average) were 25% off, and 100% had the right sign. So rev-vdW-DF2 missed our pass mark (0.2 eV and 25%, with differences under 50% off and 85% right in sign). Trends between faces are barely tested. No measured case had a halogen, a precursor or a large ligand, or was on Mo or a compound.", "That check is of clean faces. Among spectators only two values were checked, water's binding among O on Ru and CO's barrier to burning among O on Rh (with 0.44 of a layer, against the measured 0.5), and the mean absolute error was 0.18 eV (20% of the mean size) in rev-vdW-DF2, 0.33 (37%) in r²SCAN+rVV10, 0.18 (21%) in optB88-vdW and 0.27 (30%) in RPBE. These are too few for a pass.", "A lower arrangement may exist. A fragment that is no step's reactant has seldom had such a start.", "Of 161 random states and tops on covered faces, a search twice as long from another seed found one lower by over 0.1 eV for 29 (18%), by 1.12 eV at most, and only a higher one for 25. It found one for 1 of the 2 that had none.", "In 14 random cases with no spin in the narrower cells, VASP's r²SCAN+rVV10 gave the saddles' heights over their two ends within 0.008 eV of this program's on average (1.0% of their mean size), and 0.04 eV at worst."], "search": "The learned potential PET-MAD relaxed 56 starts, and then 32 changes to the lowest. Some were set aside, as a spectator rose out of contact with the slab (23 starts); two spectators came within bonding distance (1 start). Another learned potential relaxed the lowest again. DFT relaxed 2 of the proposed structures.", "reaction": "CH4(g) → C* + 2 H2(g)", "its_energy_eV": {"covered": {"rev-vdW-DF2": 2.02, "r²SCAN+rVV10": 1.96, "optB88-vdW": 2.17, "RPBE": 2.56, "range": "0.60 eV, 28% of their mean size (0.21 eV without RPBE)", "signs": "agree"}, "clean": {"rev-vdW-DF2": 1.39, "r²SCAN+rVV10": 1.4, "optB88-vdW": 1.47, "RPBE": 1.76}}, "rise_from_the_clean_face_eV": {"rev-vdW-DF2": 0.63, "r²SCAN+rVV10": 0.56, "optB88-vdW": 0.7, "RPBE": 0.8, "range": "0.24 eV, 36% of their mean size (0.14 eV without RPBE)", "signs": "agree"}, "in_rev-vdW-DF2": {"bonded": "C to 6 Rh", "bonded_on_the_clean_face": "C to 3 Rh", "bonds_to_the_slab_Å": {"C1–Rh(s)": [1.96, 1.97, 1.97, 2.02, 2.02, 2.02]}, "bader_charge_e": -0.61, "work_function_eV": {"the_layer_alone": 6.72, "with_it": 6.66}, "wavenumbers_cm-1": "586 595 620", "to_the_nearest_spectators_Å": ["C1–O(l) 3.63", "C1–O(l) 3.63", "C1–O(l) 3.64"], "structure_Å": "C1 0.00 0.00 -1.33; Rh(s) -1.43 -0.81 -2.41; Rh(s) -0.01 1.65 -2.41; Rh(s) 1.42 -0.82 -2.41; Rh(s) -0.04 -1.54 -0.02; Rh(s) -1.35 0.78 -0.05; Rh(s) 1.31 0.81 -0.02; O(l) 1.27 -2.29 1.19; O(l) 2.62 0.04 1.19; O(l) -1.34 2.32 1.14"}, "doubts": ["Some of these results are doubtful; see the notes after them."], "notes_on_the_results": {"doubts": ["C* has an atom of C sunk below the slab's outer ones. Sites under a face weren't sought, so another face's or fragment's may have been missed."]}, "run_times": ["a search for a fragment's layers with the learned potential PET-MAD (84 atoms): 712 s on 16 vCPUs (AMD EPYC).", "anneals by molecular dynamics, and relaxations with a learned potential, and not DFT (78 atoms): 91 s on one shared H100.", "relaxations with a learned potential, and not DFT, 2 runs (78 to 79 atoms): 1 s each on one shared H100.", "rev-vdW-DF2 relaxation of a slab in our DFT code, 6 runs (78 to 79 atoms): 37 to 83 s each on 16 vCPUs (AMD EPYC, Intel Xeon).", "rev-vdW-DF2 single point on a slab in our DFT code, with a search for lower electronic states, 4 runs (78 to 79 atoms): 20 to 644 s each on 16 vCPUs (AMD EPYC, Intel Xeon).", "a search for a fragment's poses with the learned potential PET-MAD (65 atoms): 41 s on 16 vCPUs (AMD EPYC).", "a search for a fragment's poses among spectators with the learned potential PET-MAD (79 atoms): 245 s on 16 vCPUs (Intel Xeon).", "r²SCAN+rVV10 single point on a slab in our DFT code, with a search for lower electronic states, 2 runs (78 to 79 atoms): 143 to 234 s each on 16 vCPUs (AMD EPYC).", "optB88-vdW single point on a slab in our DFT code, with a search for lower electronic states, 2 runs (78 to 79 atoms): 35 to 59 s each on 16 vCPUs (AMD EPYC, Intel Xeon).", "RPBE single point on a slab in our DFT code, with a search for lower electronic states, 2 runs (78 to 79 atoms): 33 to 91 s each on 16 vCPUs (AMD EPYC, Intel Xeon).", "rev-vdW-DF2 force constants of an adsorbate by finite differences in our DFT code (79 atoms): 86 s on 16 vCPUs (AMD EPYC)."]}